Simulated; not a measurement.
{"formula": "Nb5Si4", "space_group": "P6_3/mcm", "property": "optical response and colour of a metal", "method": {"name": "r²SCAN", "program": "dft", "known_error": "In our tests on 21 metals, its reflectance near 633 nm missed the measured one by 4 percentage points in the median, but by 19 to 28 in copper, TiN and AuAl₂, and in an earlier test by 38 in VN."}, "notes": ["The spectrum is that of independent particles, without local fields or spin–orbit coupling. The free electrons' damping isn't calculated, but taken as 0.1 eV. The transitions between bands are smeared by 0.1 eV, and their lifetimes, which would smooth peaks and dips, are left out.", "A reflectance is a flat surface's at normal incidence, and the colour is that of its mirror reflection in daylight. They and ε are means over polarisations. The film is free-standing and has that mean ε, and the sunlight is AM1.5G. The sphere is far smaller than the wavelength, and a value for a range is a mean over photon energy.", "The lowest plasmon is taken as the first energy at which ε₁ rises through zero with an ε₂ under 2, or under 5 if that zero is sharp. The strongest peak of energy loss can lie far higher. Over 8 eV ε₁ often grazes zero, so the plasmon can be many eV wide, and another zero could have counted. Its energy hasn't been tested against measurement."], "values": {"unscreened_plasma_energy_of_free_electrons_eV": 3.33, "least_unscreened_plasma_energy_over_polarisations_eV": 3.0, "polarisation_of_plasmon_and_onset": "along c", "lowest_plasmon_eV": 20.17, "interband_onset_eV": null, "reflectance_percent": {"450 nm": 47, "550 nm": 53, "633 nm": 55, "650 nm": 57}, "permittivity_at_633_nm": {"ε1": -1.7, "ε2": 20}, "interband_ε2": {"0.5 eV": 82, "0.75 eV": 57, "1 eV": 40, "1.25 eV": 40, "1.5 eV": 30, "2 eV": 19, "3 eV": 15, "5 eV": 11}, "plasmonic_quality_−ε1/ε2_at_633_nm": 0.09, "colour_CIELAB": {"L*": 78, "a*": 0, "b*": 5, "C*": 5}, "sunlight_absorbed_by_an_opaque_piece_percent": 40, "daylight_through_a_10_nm_film_percent": 24, "width_of_hyperbolic_range_eV": 0.0, "absorption_of_a_small_sphere_in_water_um2_per_um3": {"400 to 700 nm": 15, "700 to 1350 nm": 4.5}, "mean_interband_ε2_from_800_to_2500_nm": 46}, "structure": {"cell": {"a": 7.824, "c": 5.32}, "sites": [["Nb", "4d", "1/3", "2/3", 0], ["Nb", "6g", 0.271, 0, 0.25], ["Si", "2b", 0, 0, 0], ["Si", "6g", 0.6027, 0, 0.25]], "relaxed_in": "r²SCAN", "starting_structure": "a calculated one from the Open Quantum Materials Database"}, "ground_state": {"method": "r²SCAN", "program": "dft", "energy_above_hull_meV_per_atom": 70, "magnetic_order": "none"}, "notes_on_the_results": {"notes": ["The free electrons' plasma energy is 3.33 eV (3.0 across c and 3.9 along c). The plasmon is given for light polarised along c, where the crystal conducts best. That polarisation's ε₁ first rises through zero at 2.71 eV, but with an ε₂ of 13 that is too damped to count as a plasmon. The lowest zero that is sharp, or has little loss, is the plasmon at 20.17 eV.", "For light polarised along c, the ε₂ of the transitions between bands is already over 1 at 0.3 eV, the lowest energy that is looked at, so no onset is given. A clear window, in which it stays under 1 just above the plasmon, is looked for only where the plasmon lies under 5 eV.", "The absorption of a small sphere of it in water has no strong, clear peak between 0.5 and 5 eV, but rises to 37 μm² per μm³ by 5 eV. The sphere's plasmon needs ε₁ near −3.5 and a small ε₂.", "From 2.37 eV to 2.71 eV, ε₁ is negative for one polarisation and positive for another, and that is the widest of several such stretches. But to count as hyperbolic it has to be larger in size than ε₂ in both, and no such range is 0.05 eV wide. Within that stretch it comes nearest at 2.60 eV, where ε is 1.6 + 17i across c and −1.3 + 15i along c."]}, "run_times": {"this_property": ["r²SCAN single point with independent-particle optics (18 atoms, 288 k-points, 219 bands, k·p interpolation between the k-points): 3.2 min on 4 vCPUs (AMD EPYC)."]}}